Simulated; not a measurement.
{"formula": "SiS2", "space_group": "Ibam", "property": "relaxed structure and ground state", "method": {"name": "BLYP", "program": "dft", "in_general": "The crystal is relaxed with density functional theory in a plane-wave PAW code, using BLYP, a GGA functional, with spin. DFT starts from a learned potential's guess (PET-MAD or PET-OMat) where that lies near the starting structure, and from the starting structure too where the guess goes far. A few collinear magnetic orders are tried wherever a moment survives, and the relaxation keeps the starting symmetry unless such an order lowers it. All this is at 0 K, for perfectly ordered crystals, without zero-point energy, spin–orbit coupling, a Hubbard U or long-range dispersion forces."}, "caution": "Some of these results are doubtful; see the notes after them.", "values": {"volume_Å3_per_atom": 90.74, "density_g_per_cm3": 0.56, "formation_energy_eV_per_atom": -0.696, "band_gap_eV": 3.26, "least_direct_gap_eV": 3.62, "magnetic_order": "none"}, "structure": {"cell": {"a": 10.456, "b": 18.296, "c": 5.692}, "sites": [["Si", "4a", 0, 0, 0.25], ["S", "8j", 0.1105, 0.0632, 0]], "relaxed_in": "BLYP", "starting_structure": "a measured one from the Crystallography Open Database", "before_relaxation": {"space_group": "Ibam", "cell": {"a": 5.6, "b": 9.55, "c": 5.53}, "sites": [["Si", "4a", 0, 0, 0.25], ["S", "8j", 0.208, 0.119, 0]]}}, "measured": ["The calculation began from the structure of COD 1010272 (Zintl and Loosen, Zeitschrift für Physikalische Chemie, 1935, doi:10.1515/zpch-1935-17428)."], "notes_on_the_results": {"notes": ["Relaxed SiS₂: space group Ibam, 6 atoms in the primitive cell, 90.74 Å³ per atom, 0.56 g/cm³", "Neighbours: Si has 4 S at 2.17 Å [SiS₄ tetrahedron, angles 98 to 116°]. S has 2 Si at 2.17 Å (82° apart). The shortest Si–Si distance is 2.85 Å.", "The strongest bonds, judged by their lengths, form chains, and the shortest contact between those is S–S at 7.96 Å.", "DFT ends in this structure from a learned potential's guess, which lay near the starting structure.", "Formation energy: −0.696 eV per atom, from Si (space group Fd-3m) and orthorhombic S₈ (space group Fddd).", "Magnetism: no moments survive from a start with parallel spins.", "Band gap (BLYP): 3.26 eV, indirect, from the zone-boundary point k = (0, 1, 0) to a point near k = (0, 1, 0.4). The least direct gap is 3.62 eV, at a point near k = (0, 1, 0.22). Here k is in the reciprocal axes of the conventional cell."], "on_the_method": {"caveats": ["Its layers, chains or molecules are all but unbound in this functional, so its volume probably depends on where the relaxation stopped."]}}, "run_times": {"this_calculation": ["BLYP single point (6 atoms, 72 k-points, spin-polarised): 4 s on 4 vCPUs (AMD EPYC).", "BLYP relaxation, 3 runs (6 atoms): from 5 s (24 k-points, 2 steps) to 33 s (72 k-points, 30 steps) on 4 vCPUs (AMD EPYC), summing to 45 s.", "BLYP single point with band energies, 2 runs (6 atoms, 24 k-points): 7 s (bands at 26 k-points) and 7 s (bands at 40 k-points) on 4 vCPUs (AMD EPYC).", "Together these used 4.2 vCPU-minutes."]}}